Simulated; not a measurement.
{"formula": "Cu2(AsO4)Cl", "space_group": "P2_1/m", "property": "relaxed structure and formation energy", "method": {"name": "r²SCAN", "program": "dft", "known_error": "On oxides and halides in our tests, it missed measured formation enthalpies by 0.07 eV per atom and volumes by 1% on average. Its competing phases and elements may have used any of our builds. Put on one zero, their energies agreed within 0.13 meV per atom in nine of ten, but about one magnetic run in fifty ended in another state."}, "notes": ["DFT took every step of the relaxation. No distortion of lower symmetry was looked for, except any that an order of spins or orbitals brings, so the crystal may be unstable against one.", "The hull is built from a list of measured and predicted phases of these elements, in the same method. Most of those were relaxed by a learned potential and then loosely by DFT, which in a few left the potential's cell as it was.", "In our tests the cohesive energies of 22 transition metals missed by 0.4 eV per atom on average, and a compound carries its elements' errors in proportion.", "A label such as Cu1 counts that element's sites, in the structure's order.", "The formation energy is relative to fcc Cu, black As (not its usual form), O₂ molecules and Cl₂ molecules.", "Our list of phases has no other structure of this formula, so none was compared.", "Its gap is called direct or indirect in the zone of the magnetic cell, which is twice as large as the crystal's primitive cell and folds its bands.", "r²SCAN can choose the wrong magnetic order, or give one to a crystal that really has none."], "caution": "Some of these results are doubtful; see the notes after them.", "structure": {"cell": {"a": 5.259, "b": 6.696, "c": 6.388, "beta": 93.31}, "sites": [["Cu", "2a", 0, 0, 0], ["Cu", "2e", 0.3846, 0.25, 0.2427], ["As", "2e", 0.5369, 0.25, 0.7577], ["O", "2e", 0.3125, 0.25, 0.941], ["O", "2e", 0.3637, 0.25, 0.5335], ["O", "4f", 0.2695, 0.5453, 0.2139], ["Cl", "2e", 0.8484, 0.25, 0.2263]], "relaxed_in": "r²SCAN", "before_relaxation": {"source": "a calculated one from the Materials Project", "space_group": "P2_1/m", "cell": {"a": 4.918, "b": 6.66, "c": 6.933, "beta": 91.83}, "sites": [["Cu", "2a", 0, 0, 0], ["Cu", "2e", 0.3587, 0.25, 0.2668], ["As", "2e", 0.4918, 0.25, 0.7603], ["O", "2e", 0.2376, 0.25, 0.9367], ["O", "2e", 0.322, 0.25, 0.5465], ["O", "4f", 0.2992, 0.542, 0.1999], ["Cl", "2e", 0.8324, 0.25, 0.2446]]}}, "values": {"formation_energy_eV_per_atom": -0.982, "energy_above_hull_meV_per_atom": 34, "cohesive_energy_eV_per_atom": 3.9, "band_gap_eV": 0.77, "gap_is_direct": false, "least_direct_gap_eV": 0.87, "density_g_per_cm3": 4.46, "volume_Å3_per_atom": 14.04, "magnetic_order": "antiferromagnetic", "kind_of_order_is_decided_in_this_method": true, "net_moment_μB_per_formula_unit": 0.0, "dimensions_of_bonding": 3, "is_polar": false, "nearest_neighbours_Å": {"As–O": 1.65, "Cu–O": 1.87, "Cu–Cl": 2.38}, "neighbours": {"Cu1": "4 O (2 at 1.93 and 2 at 2.39 Å, the nearest two 180° apart) and 2 Cl at 2.38 Å [CuO₄Cl₂ octahedron, uneven bonds, angles 75 to 105°]", "Cu2": "4 O (1 at 1.87, 1 at 1.94 and 2 at 2.07 Å) and 2 Cl at 2.45 and 2.82 Å [CuO₄Cl₂ octahedron, uneven bonds, angles 73 to 106°]", "As": "4 O (1 at 1.65 and 3 at 1.71 Å) [AsO₄ tetrahedron, angles 103 to 113°]", "O1": "1 As at 1.71 Å and 3 Cu (1 at 1.94 and 2 at 2.39 Å)", "O2": "1 As at 1.65 Å and 1 Cu at 1.87 Å (As–O–Cu 143°)", "O3": "1 As at 1.71 Å and 2 Cu at 1.93 and 2.07 Å", "Cl": "4 Cu (2 at 2.38, 1 at 2.45 and 1 at 2.82 Å)"}, "shortest_distances_of_other_pairs_Å": {"Cu–Cu": 2.99}, "lowest_mixture_of_other_formulas": [{"formula": "Cu3(AsO4)2", "space_group": "P-1", "share_of_atoms": 0.812, "formation_energy_eV_per_atom": -1.077, "structure_is_from": "the Materials Project"}, {"formula": "CuCl2", "space_group": "C2/m", "share_of_atoms": 0.188, "formation_energy_eV_per_atom": -0.755, "structure_is_from": "the Materials Project"}], "energy_above_that_mixture_meV_per_atom": 34}, "measured": ["Measured: volume 13.96 Å³/atom (diffraction)."], "notes_on_the_results": {"notes": ["Through its 4 O and 2 Cl, Cu1 shares faces with 2 Cu, edges with 2 Cu, and corners with 2 Cu (Cu–Cl–Cu 113°) and 4 As. Through its 4 O and 2 Cl, Cu2 shares faces with 2 Cu, and corners with 4 Cu (Cu–Cl–Cu 113 to 175°) and 4 As. Through its 4 O, As shares corners with 8 Cu.", "Started from a learned potential's guess instead, DFT relaxes the crystal into another form, which isn't clearly lower.", "Without a U, the gap in r²SCAN of a compound with moments on an open d shell can be several times too narrow."]}, "run_times": {"relaxation_and_ground_state": ["The learned potential PET-MAD, first guess at the structure, which DFT may not use (16 atoms): 21 s on 4 vCPUs (Intel Xeon).", "r²SCAN single point, 4 runs (16 atoms): from 14 s (90 k-points, light settings) to 23 s (48 k-points, spin-polarised) on 4 vCPUs (AMD EPYC), summing to 70 s.", "r²SCAN single point, 62 runs (spin-polarised): from 7 s (16 atoms, 90 k-points, light settings) to 2.0 min (32 atoms, 120 k-points) on 16 vCPUs (AMD EPYC), summing to 22 min.", "r²SCAN relaxation, 11 runs (spin-polarised): from 9 s (16 atoms, 48 k-points, 2 steps) to 2.6 min (32 atoms, 48 k-points, 13 steps) on 16 vCPUs (AMD EPYC), summing to 11 min.", "r²SCAN single point with band energies, 3 runs (32 atoms, 84 k-points, spin-polarised): from 37 s (bands at 15 k-points) to 85 s (bands at 106 k-points) on 16 vCPUs (AMD EPYC), summing to 2.7 min.", "Together these used 9.6 vCPU-hours."]}}